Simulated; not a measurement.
{"formula": "AgGa3As2Se2", "space_group": "P-4m2", "property": "refractive index and optical absorption", "method": {"name": "r²SCAN by independent particles, moved to HSE06's gap, without excitons, local fields, phonons or spin–orbit coupling", "program": "dft", "known_error": "In our tests on 54 crystals with direct gaps over 1.2 eV, it missed the refractive index measured below the gap by 3% on average, while Abbe numbers were about a quarter too high, and absorption near the edge was often only half the measured."}, "notes": ["The onsets share the error of HSE06's gap. In our tests on 80 compounds of Cu or Ag, HSE06 missed the measured gap by 0.35 eV on average, and was usually too narrow.", "The remaining notes are on the crystal's structure and ground state.", "r²SCAN puts Cu's and Ag's filled d levels too high, so such a compound's gap is typically 0.6 to 1.1 eV too narrow, and can close."], "caution": "Some of these results are doubtful; see the notes after them.", "values": {"refractive_index_at_long_wavelengths": 2.99, "electronic_permittivity": 8.96, "refractive_index_at_589_nm": 3.24, "refractive_index_at_589_nm_by_polarisation": {"across c": 3.15, "along c": 3.41}, "birefringence_at_long_wavelengths": 0.006, "birefringence_at_589_nm": 0.263, "abbe_number": null, "onset_of_direct_absorption_at_1_per_μm_eV": 0.99, "onset_above_band_gap_eV": 0.04, "onset_of_direct_absorption_at_10_per_μm_eV": 2.68, "direct_absorption_at_589_nm_per_μm": 9.3, "efficiency_of_an_ideal_solar_cell_0.5_μm_thick_by_direct_absorption_percent": 28.2}, "structure": {"cell": {"a": 3.992, "c": 11.976}, "sites": [["Ag", "1a", 0, 0, 0], ["Ga", "1d", 0, 0, 0.5], ["Ga", "2f", 0.5, 0.5, 0.2637], ["As", "2g", 0, 0.5, 0.3814], ["Se", "2g", 0, 0.5, 0.855]], "relaxed_in": "r²SCAN", "starting_structure": "a calculated one, made by putting other elements into a structure from the Materials Project or the Crystallography Open Database and relaxing it with the learned potential PET-OMat"}, "ground_state": {"method": "r²SCAN", "program": "dft", "energy_above_hull_meV_per_atom": 17, "magnetic_order": "none"}, "notes_on_the_results": {"notes": ["Every transition is moved up by 0.50 eV, which makes the least direct gap 0.95 eV, as in HSE06. That is also its band gap.", "The transition across r²SCAN's least direct gap, at Γ, is allowed: its Kane energy 2|p|²/m is 4.9 eV, as a mean over polarisations (7.4 across c and 0.00 along c). That is summed over the 2 transitions within about 0.03 eV of the lowest.", "Some polarisation reaches 1 per μm at 0.97 eV, and at 1.49 eV all of them do, a spread of 0.53 eV. By axis, it is first reached at 0.97 eV across c and 1.49 eV along c.", "Up to 8 eV, the mean ε₂, smoothed, has peaks of 2.4 at 2.1 eV and 14 at 5.0 eV.", "Light of 589 nm lies above the direct gap, so the index there is the real part of a complex one, which we haven't tested and which can change fast with the wavelength. The mean index rises by 0.1263 from 656 to 486 nm, for an Abbe number of 17.6, which doesn't count, since the crystal absorbs at or near those wavelengths.", "Sunlight (AM1.5G) offers 51.2 mA/cm² above the band gap of 0.95 eV, of which a film 500 nm thick on a mirror, with no reflection at its front, absorbs 46.7. With only the radiative loss of a perfect absorber with that gap, a film's efficiency would be 28.2%. That is as uncertain as the absorption near the edge.", "The shift exceeds the gap that it corrects, so the strength of the absorption near the edge is uncertain.", "Spin–orbit coupling, which is left out, narrows the band gap by 0.07 eV, and may move the onsets by as much."]}, "run_times": {"this_property": ["HSE06 single point with band energies (8 atoms, 147 k-points, bands at 1 k-point): 61 s on 16 vCPUs (AMD EPYC).", "HSE06 single point (8 atoms, 147 k-points): 58 s on 16 vCPUs (Intel Xeon).", "r²SCAN single point with independent-particle optics, 2 runs (8 atoms, 243 k-points): 14 s (1 k-point for the optics, 11 empty bands) and 1.9 min (36 empty bands) on 4 vCPUs (AMD EPYC).", "Together these used 40 vCPU-minutes."]}}